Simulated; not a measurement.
{"series": "Exchange of hydroxide, oxide or water for H₂O₂, to give Zr(IV) with 1 × peroxide, at a net charge of q", "what_changes": "the net charge q, by protons", "about": "These values are gathered from the members' own records, and the series may have further members that aren't given here. A pair of members is compared in the methods that have both. The methods disagree on it if two put it in opposite orders, each by more than any stated margin, and it's otherwise too close to tell if one is within that margin. Signs are counted likewise. A percentage is null where the mean size is within the margin. Agreement between methods doesn't show that they're right.", "quantities": [{"quantity": "log₁₀ K of exchange, with 12 outer waters", "methods_and_checks": ["Single points in def2-TZVPD and SMD water, with any CCSD(T) in a local approximation (DLPNO) and near its basis limit, on B3LYP-D4's structures and vibrations of the lowest forms that a learned potential proposed, at 25 °C. Any CCSD(T) has ωB97M-V's outer waters. All methods share their arrangements, which scatter by about 6 kJ/mol a solute, so small differences between members may be chance. We found too few measured constants of this sort to check it. As a rough guide, this is the check of our binding constants. Against 553 binding constants that were measured, or follow from measured constants, ωB97M-V's values with 12 outer waters were 2.5 powers of ten off on average (50% of their mean size), with a mean error of +1.8."], "members": [{"member": "q = +2", "note": "[Zr(OH)₂(H₂O)₆]²⁺ + H₂O₂ ⇌ [Zr(O₂)(H₂O)₆]²⁺ + 2 H₂O.", "ωB97M-V": 4.3, "PBE0-D3(BJ)": 8.1, "r²SCAN-D4": 6.7, "CCSD(T)": 9.1}, {"member": "q = 0", "note": "[Zr(OH)₄(H₂O)₂] + H₂O₂ ⇌ [Zr(O₂)(OH)₂(H₂O)₂] + 2 H₂O.", "ωB97M-V": 0.5, "PBE0-D3(BJ)": 3.3, "r²SCAN-D4": 1.8, "CCSD(T)": 4.1}], "agreement": {"margin": 0.5, "all methods": {"on_each_member's_sign": {"agree": 1, "disagree": 0, "too_close_to_tell": 1}, "on_each_pair's_order": {"agree": 1, "disagree": 0}}, "PBE0-D3(BJ) against ωB97M-V": {"on_each_member's_sign": {"agree": 1, "disagree": 0, "too_close_to_tell": 1}, "on_each_pair's_order": {"agree": 1, "disagree": 0}, "mean_difference": 3.3, "mean_absolute_difference_as_percent_of_the_mean_size": 137.5, "mean_absolute_difference_in_changes_between_members_as_percent_of_their_mean_size": 26.3}, "r²SCAN-D4 against ωB97M-V": {"on_each_member's_sign": {"agree": 1, "disagree": 0, "too_close_to_tell": 1}, "on_each_pair's_order": {"agree": 1, "disagree": 0}, "mean_difference": 1.85, "mean_absolute_difference_as_percent_of_the_mean_size": 77.1, "mean_absolute_difference_in_changes_between_members_as_percent_of_their_mean_size": 28.9}, "CCSD(T) against ωB97M-V": {"on_each_member's_sign": {"agree": 1, "disagree": 0, "too_close_to_tell": 1}, "on_each_pair's_order": {"agree": 1, "disagree": 0}, "mean_difference": 4.2, "mean_absolute_difference_as_percent_of_the_mean_size": 175.0, "mean_absolute_difference_in_changes_between_members_as_percent_of_their_mean_size": 31.6}}}, {"quantity": "log₁₀ K of exchange, with no outer waters", "methods_and_checks": ["Single points in def2-TZVPD and SMD water, with any CCSD(T) in a local approximation (DLPNO) and near its basis limit, on B3LYP-D4's structures and vibrations of the lowest forms that a learned potential proposed, at 25 °C. Each species' form was chosen by ωB97M-V, allowing for outer waters, and so needn't be its lowest without them, or in another method. We found too few measured constants of this sort to check it. As a rough guide, this is the check of our binding constants. Against 553 binding constants that were measured, or follow from measured constants, ωB97M-V's values with no outer waters were 9.3 powers of ten off on average (185% of their mean size), with a mean error of +9.3."], "members": [{"member": "q = +2", "note": "[Zr(OH)₂(H₂O)₆]²⁺ + H₂O₂ ⇌ [Zr(O₂)(H₂O)₆]²⁺ + 2 H₂O.", "ωB97M-V": 5.5, "PBE0-D3(BJ)": 6.6, "r²SCAN-D4": 6.7, "LC-ωPBE-D3(BJ)": 6.1, "CCSD(T)": 10.3}, {"member": "q = 0", "note": "[Zr(OH)₄(H₂O)₂] + H₂O₂ ⇌ [Zr(O₂)(OH)₂(H₂O)₂] + 2 H₂O.", "ωB97M-V": 1.7, "PBE0-D3(BJ)": 3.2, "r²SCAN-D4": 3.6, "LC-ωPBE-D3(BJ)": 1.9, "CCSD(T)": 5.3}], "agreement": {"margin": 0.5, "all methods": {"on_each_member's_sign": {"agree": 2, "disagree": 0}, "on_each_pair's_order": {"agree": 1, "disagree": 0}}, "PBE0-D3(BJ) against ωB97M-V": {"on_each_member's_sign": {"agree": 2, "disagree": 0}, "on_each_pair's_order": {"agree": 1, "disagree": 0}, "mean_difference": 1.3, "mean_absolute_difference_as_percent_of_the_mean_size": 36.1, "mean_absolute_difference_in_changes_between_members_as_percent_of_their_mean_size": 10.5}, "r²SCAN-D4 against ωB97M-V": {"on_each_member's_sign": {"agree": 2, "disagree": 0}, "on_each_pair's_order": {"agree": 1, "disagree": 0}, "mean_difference": 1.55, "mean_absolute_difference_as_percent_of_the_mean_size": 43.1, "mean_absolute_difference_in_changes_between_members_as_percent_of_their_mean_size": 18.4}, "LC-ωPBE-D3(BJ) against ωB97M-V": {"on_each_member's_sign": {"agree": 2, "disagree": 0}, "on_each_pair's_order": {"agree": 1, "disagree": 0}, "mean_difference": 0.4, "mean_absolute_difference_as_percent_of_the_mean_size": 11.1, "mean_absolute_difference_in_changes_between_members_as_percent_of_their_mean_size": 10.5}, "CCSD(T) against ωB97M-V": {"on_each_member's_sign": {"agree": 2, "disagree": 0}, "on_each_pair's_order": {"agree": 1, "disagree": 0}, "mean_difference": 4.2, "mean_absolute_difference_as_percent_of_the_mean_size": 116.7, "mean_absolute_difference_in_changes_between_members_as_percent_of_their_mean_size": 31.6}}}, {"quantity": "the product's shortest bond from the centre to that ligand, in Å", "methods_and_checks": ["B3LYP-D4 in C-PCM water, with no outer waters. Each species' form was chosen by ωB97M-V, allowing for outer waters, and so needn't be its lowest without them, or in another method."], "members": [{"member": "q = +2", "note": "In [Zr(O₂)(H₂O)₆]²⁺.", "B3LYP-D4": 2.006}, {"member": "q = 0", "note": "In [Zr(O₂)(OH)₂(H₂O)₂].", "B3LYP-D4": 2.031}]}]}